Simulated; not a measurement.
{"formula": "NiCuZn2", "space_group": "P4/mmm", "property": "relaxed structure and formation energy", "method": {"name": "r²SCAN", "program": "dft", "known_error": "On alloys and other crystals with few anions or none in our tests, it missed measured formation enthalpies by 0.05 eV per atom and volumes by 1.5% on average. Its competing phases and elements may have used any of our builds. Put on one zero, their energies agreed within 0.13 meV per atom in nine of ten, but about one magnetic run in fifty ended in another state."}, "notes": ["A learned potential took the relaxation's first steps, and DFT finished it. No distortion of lower symmetry was looked for, except any that an order of spins or orbitals brings, so the crystal may be unstable against one.", "The hull is built from a list of measured and predicted phases of these elements, in the same method. Most of those were relaxed by a learned potential and then loosely by DFT, which in a few left the potential's cell as it was.", "In our tests the cohesive energies of 22 transition metals missed by 0.4 eV per atom on average, and a compound carries its elements' errors in proportion.", "The states at the Fermi level are averaged over about 0.1 eV.", "The formation energy is relative to ferromagnetic fcc Ni, fcc Cu and hcp Zn."], "values": {"formation_energy_eV_per_atom": -0.173, "energy_above_hull_meV_per_atom": 9, "cohesive_energy_eV_per_atom": 3.05, "band_gap_eV": 0.0, "states_at_fermi_level_per_eV_per_atom": 0.4, "unenhanced_sommerfeld_coefficient_mJ_per_K2_per_mol_of_atoms": 0.94, "density_g_per_cm3": 8.73, "volume_Å3_per_atom": 12.03, "magnetic_order": "none", "dimensions_of_bonding": 3, "is_polar": false, "nearest_neighbours_Å": {"Ni–Zn": 2.49, "Cu–Zn": 2.58}, "neighbours": {"Ni": "8 Zn at 2.49 Å and 4 Ni at 2.67 Å [cuboctahedron]", "Cu": "8 Zn at 2.58 Å and 4 Cu at 2.67 Å [cuboctahedron]", "Zn": "4 Ni at 2.49 Å, 4 Cu at 2.58 Å and 4 Zn at 2.67 Å [cuboctahedron]"}, "shortest_distances_of_other_pairs_Å": {"Ni–Cu": 3.37}, "lowest_mixture_of_other_formulas": [{"formula": "NiZn", "space_group": "P4/mmm", "share_of_atoms": 0.5, "formation_energy_eV_per_atom": -0.254, "structure_is_from": "the Materials Project"}, {"formula": "Cu5Zn8", "space_group": "I-43m", "share_of_atoms": 0.342, "formation_energy_eV_per_atom": -0.126, "structure_is_from": "the Materials Project"}, {"formula": "Cu3Zn", "space_group": "Pm-3m", "share_of_atoms": 0.158, "formation_energy_eV_per_atom": -0.076, "structure_is_by_analogy": true}], "energy_above_that_mixture_meV_per_atom": 9}, "structure": {"cell": {"a": 2.671, "c": 6.743}, "sites": [["Ni", "1a", 0, 0, 0], ["Cu", "1b", 0, 0, 0.5], ["Zn", "2h", 0.5, 0.5, 0.2404]], "relaxed_in": "r²SCAN", "before_relaxation": {"source": "a calculated one from the Materials Project", "space_group": "P4/mmm", "cell": {"a": 2.756, "c": 6.348}, "sites": [["Ni", "1a", 0, 0, 0], ["Cu", "1b", 0, 0, 0.5], ["Zn", "2h", 0.5, 0.5, 0.2414]]}}, "notes_on_the_results": {"notes": ["Another structure of this formula, one built by analogy in space group Fm-3m, lies 5 meV per atom above the crystal, which counts as a tie, and has nearly the same volume.", "No lower state came from starting with parallel or opposed spins. The first, coarse run had moments, which died in the relaxation."]}, "run_times": {"relaxation_and_ground_state": ["r²SCAN single point, 12 runs: from 4 s (4 atoms, 726 k-points, light settings) to 14 s (4 atoms, 726 k-points, spin-polarised, light settings) on 4 vCPUs, summing to 92 s.", "r²SCAN relaxation, 3 runs (4 atoms): from 11 s (768 k-points, spin-polarised, 5 steps) to 29 s (4,332 k-points, 6 steps) on 4 vCPUs (Intel Xeon), summing to 63 s.", "r²SCAN single point with band energies (4 atoms, 968 k-points, bands at 378 k-points): 4 s on 16 vCPUs (AMD EPYC).", "Together these used 11 vCPU-minutes."]}}